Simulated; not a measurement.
{"formula": "Li2Mg3NpS6", "space_group": "C2/m", "property": "refractive index and optical absorption", "method": {"name": "r²SCAN by independent particles, moved to HSE06's gap, without excitons, local fields, phonons or spin–orbit coupling", "program": "dft", "known_error": "We have no test on magnets, and in our tests on 54 other crystals with direct gaps over 1.2 eV, it missed the refractive index measured below the gap by 3% on average."}, "notes": ["In a magnet one shift for all transitions is crude, and those within an ion's own shell, which colour many such crystals, are missing. With Np, spin–orbit coupling could lower the edge by anything from almost nothing to about 1.2 eV, and no value from this spectrum is corrected for that. If p, d or f levels of Np form a band edge, spin–orbit coupling mixes them, which can brighten a weak or forbidden transition, though not one that parity forbids. r²SCAN misplaces the f levels of Np, so the transitions from or to them are unreliable.", "Spin–orbit coupling, which is left out, splits a partly filled f shell, and may change the gap and this spectrum markedly.", "The onsets share the error of HSE06's gap. We have no test on such magnets, and in our tests on four magnetic dioxides of actinides HSE06 missed the measured gap by 0.3 eV on average.", "The remaining notes are on the crystal's structure and ground state.", "A partly filled 5f shell has several states in r²SCAN, and a calculation can end in one that is up to 0.1 eV per atom above the lowest, with another gap and another ranking of the magnetic orders.", "The ground state's moments on neptunium are the spins alone, without the orbital moments that spin–orbit coupling brings. The real moments on neptunium, and their order, may be quite different, or they may vanish.", "r²SCAN puts the filled 5f levels of neptunium too high and the empty ones too low, so the real gap may be much wider than r²SCAN's.", "With spin–orbit coupling a gap in r²SCAN is usually too narrow, so it needn't be nearer the real one than the gap without.", "r²SCAN can choose the wrong magnetic order, or give one to a crystal that really has none."], "structure": {"cell": {"a": 6.48, "b": 11.216, "c": 6.511, "beta": 109.46}, "sites": [["Li", "4g", 0, 0.166, 0], ["Mg", "2c", 0, 0, 0.5], ["Mg", "4h", 0, 0.3339, 0.5], ["Np", "2b", 0, 0.5, 0], ["S", "4i", 0.2525, 0, 0.2564], ["S", "8j", 0.2472, 0.1664, 0.7384]], "relaxed_in": "r²SCAN", "starting_structure": "a calculated one from the Alexandria database"}, "values": {"refractive_index_at_long_wavelengths": 2.28, "electronic_permittivity": 5.22, "refractive_index_at_589_nm": 2.39, "refractive_index_at_589_nm_by_polarisation": {"at 12° from b": 2.36, "at 14° from a": 2.37, "nearly perpendicular to the ab plane": 2.42}, "birefringence_at_long_wavelengths": 0.046, "birefringence_at_589_nm": 0.058, "abbe_number": 16, "onset_of_direct_absorption_at_1_per_μm_eV": 3.02, "onset_above_band_gap_eV": 0.12, "onset_of_direct_absorption_at_10_per_μm_eV": 3.62, "direct_absorption_at_589_nm_per_μm": 0, "efficiency_of_an_ideal_solar_cell_0.5_μm_thick_by_direct_absorption_percent": 3.9}, "ground_state": {"method": "r²SCAN", "program": "dft", "energy_above_hull_meV_per_atom": 0, "magnetic_order": "antiferromagnetic"}, "notes_on_the_results": {"notes": ["Every transition is moved up by 1.34 eV, which makes the least direct gap 2.91 eV, as in HSE06. That is also its band gap, to within 0.02 eV.", "The transition across r²SCAN's least direct gap is forbidden or nearly so: its Kane energy 2|p|²/m is under 0.01 eV. The first transition at that point whose mean Kane energy is 1 eV or more lies 2.32 eV higher.", "The polarisations' onsets lie close together: their spread, from where one reaches 1 per μm to where all do, is 0.07 eV.", "Up to 10 eV, the mean ε₂, smoothed by 0.1 eV, has 5 peaks, of which the lowest in energy and the most prominent are 0.41 at 3.1 eV, 4.9 at 5.3 eV, 6.3 at 6.8 eV and 8.6 at 8.2 eV.", "Sunlight (AM1.5G) offers 2.5 mA/cm² above the band gap of 2.90 eV, of which a film 500 nm thick on a mirror, with no reflection at its front, absorbs 1.6. With only the radiative loss of a perfect absorber with that gap, a film's efficiency would be 3.9%."]}, "run_times": {"this_property": ["HSE06 single point with band energies, 2 runs (24 atoms, 24 k-points, bands at 5 k-points, spin-polarised): 7.9 to 13 min each on 32 vCPUs (Intel Xeon).", "PBEsol+U single point, 2 runs (24 atoms, 8 k-points, spin-polarised): 24 s to 2.0 min each on 4 vCPUs (Intel Xeon).", "PBEsol+U single point (24 atoms, 8 k-points, spin-polarised): 78 s on 16 vCPUs (Intel Xeon).", "PBEsol+U search for the lowest filling of the orbitals (24 atoms, 8 k-points, spin-polarised, light settings): 8.2 min on 4 vCPUs (Intel Xeon).", "r²SCAN single point with independent-particle optics, 2 runs (24 atoms, 108 k-points, spin-polarised): 8.3 min (1 k-point for the optics, 62 empty bands) and 27 min (112 empty bands, k·p interpolation between the k-points) on 32 vCPUs (Intel Xeon).", "Together these used 31 vCPU-hours."]}}